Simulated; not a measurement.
{"formula": "BiTiTaO6", "space_group": "P-31c", "property": "relaxed structure and formation energy", "method": {"name": "r²SCAN", "program": "dft", "known_error": "On oxides and halides in our tests, it missed measured formation enthalpies by 0.07 eV per atom and volumes by 1% on average. Its competing phases and elements may have used one too. Put on one zero, their energies agreed within 0.13 meV per atom in nine of ten, but about one magnetic run in fifty ended in another state."}, "notes": ["A learned potential took the relaxation's first steps, and DFT finished it. No distortion of lower symmetry was looked for, except any that an order of spins or orbitals brings, so the crystal may be unstable against one.", "The values with spin–orbit coupling rest on a further run, with no atom moved. All the others leave it out. In our tests on four compounds of Pb, formation energies lay 0.12 eV per atom below measured enthalpies on average without the coupling, and 0.03 below with it.", "The hull is built from a list of measured and predicted phases of these elements, in the same method. Most of those were relaxed by a learned potential and then loosely by DFT, which in a few left the potential's cell as it was.", "In our tests the cohesive energies of 22 transition metals missed by 0.4 eV per atom on average, and a compound carries its elements' errors in proportion.", "Without spin–orbit coupling, which lowers free atoms of Tl, Pb, Bi and Po, the cohesive energy is too high.", "Our list of phases has no other structure of this formula, so none was compared.", "With spin–orbit coupling a gap in r²SCAN is usually too narrow, so it needn't be nearer the real one than the gap without."], "values": {"formation_energy_eV_per_atom": -2.706, "energy_above_hull_meV_per_atom": 21, "cohesive_energy_eV_per_atom": 6.26, "band_gap_eV": 2.12, "gap_is_direct": false, "least_direct_gap_eV": 2.39, "density_g_per_cm3": 7.6, "volume_Å3_per_atom": 12.96, "magnetic_order": "none", "formation_energy_with_spin_orbit_eV_per_atom": -2.643, "band_gap_with_spin_orbit_eV": 1.85, "least_direct_gap_with_spin_orbit_eV": 1.98, "dimensions_of_bonding": 3, "is_polar": false, "nearest_neighbours_Å": {"Ti–O": 1.96, "Ta–O": 1.98, "Bi–O": 2.38}, "neighbours": {"Bi": "6 O at 2.38 Å [BiO₆ octahedron]", "Ti": "6 O at 1.96 Å [TiO₆ octahedron, angles 81 to 94°]", "Ta": "6 O at 1.98 Å [TaO₆ octahedron, angles 80 to 94°]", "O": "1 Ti at 1.96 Å, 1 Ta at 1.98 Å (Ti–O–Ta 100°) and 1 Bi at 2.38 Å"}, "shortest_distances_of_other_pairs_Å": {"Ti–Ta": 3.01, "Bi–Ti": 3.9, "Bi–Ta": 3.9}, "lowest_mixture_of_other_formulas": [{"formula": "BiTaO4", "space_group": "Pnna", "share_of_atoms": 0.667, "formation_energy_eV_per_atom": -2.427, "structure_is_from": "the Materials Project"}, {"formula": "TiO2", "space_group": "I4_1/amd", "share_of_atoms": 0.333, "formation_energy_eV_per_atom": -3.326, "structure_is_from": "the Materials Project"}], "energy_above_that_mixture_meV_per_atom": 21}, "structure": {"cell": {"a": 5.217, "c": 9.897}, "sites": [["Bi", "2b", 0, 0, 0], ["Ti", "2c", "1/3", "2/3", 0.25], ["Ta", "2d", "2/3", "1/3", 0.25], ["O", "12i", 0.0032, 0.3707, 0.1413]], "relaxed_in": "r²SCAN", "before_relaxation": {"source": "a calculated one from the Alexandria database", "space_group": "P-31c", "cell": {"a": 5.259, "c": 9.999}, "sites": [["Bi", "2b", 0, 0, 0], ["Ti", "2c", "1/3", "2/3", 0.25], ["Ta", "2d", "2/3", "1/3", 0.25], ["O", "12i", 0.003, 0.3695, 0.1416]]}}, "notes_on_the_results": {"notes": ["Through its 6 O, Bi shares corners with 6 Ti and 6 Ta. Through its 6 O, Ti shares edges with 3 Ta, and corners with 6 Bi. Through its 6 O, Ta shares edges with 3 Ti, and corners with 6 Bi.", "The formation energy is relative to rhombohedral Bi, ω-Ti (lower in r²SCAN than its usual form), bcc Ta and O₂ molecules.", "The TiO₂ in the mixture lies 14 meV per atom below its usual form, which is in space group P4_2/mnm (COD 9001681).", "No moments survive from a start with parallel spins.", "The band gap is indirect, from Γ to M. The least direct gap lies at Γ.", "Without spin–orbit coupling, a wide gap in r²SCAN of an oxide of Bi is typically within about 10% of the measured edge of absorption."]}, "run_times": {"relaxation_and_ground_state": ["The learned potential PET-MAD, first guess at the structure, which DFT may not use (18 atoms): 13 s on 4 vCPUs (Intel Xeon).", "r²SCAN single point, 3 runs (18 atoms): from 8 s (32 k-points) to 17 s (196 k-points) on 4 vCPUs (AMD EPYC), summing to 40 s.", "r²SCAN relaxation (18 atoms, 48 k-points, 5 steps): 14 s on 4 vCPUs (AMD EPYC).", "r²SCAN single point with band energies (18 atoms, 48 k-points, bands at 52 k-points): 9 s on 16 vCPUs (AMD EPYC).", "r²SCAN single point with band energies (18 atoms, 48 k-points, bands at 9 k-points): 12 s on 4 vCPUs (AMD EPYC).", "r²SCAN+SOC single point with band energies, 2 runs (18 atoms, 32 k-points): 10 s (bands at 10 k-points) and 11 s (with a search for the band edges over many further k-points) on 16 vCPUs (AMD EPYC).", "Together these used 13 vCPU-minutes."]}}